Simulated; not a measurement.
{"formula": "Gd3InO6", "space_group": "R-3", "property": "Mössbauer parameters", "of": {"nucleus": "155Gd"}, "method": {"name": "r²SCAN", "program": "dft", "known_error": "In our tests its isomer shifts missed 17 measured ones by 0.02 mm/s on average, of a range of 0.7."}, "notes": ["The parameters are for atoms at rest. Velocities are for the γ ray of 86.5 keV. The coupling is eQVzz, for the ground level's tabulated quadrupole moment Q of +1270 mb (Stone, IAEA, INDC(NDS)-0833, 2021).", "The isomer shift is against a source in SmPd₃, from the density at the nucleus by a straight line that is fitted to the measured shifts of 17 sites. Thirteen of those sites are in closely related silicides, and none is in an oxide. In our tests on three metals, Vzz was 0.4 to 1.6 times the measured one.", "Spin–orbit coupling is left out, which can move the gradients at and beside Gd and In. In our tests it moved some heavy elements' by next to nothing, and Bi's in Bi₂Se₃ by over half.", "The gradients are those of the magnetic state, whose order, uneven filling of the orbitals or slight distortion can give a site a gradient or an asymmetry that the structure's symmetry forbids.", "The remaining notes are on the crystal's structure and ground state.", "The gap in r²SCAN is typically 20 to 30% too narrow, by our tests.", "r²SCAN can choose the wrong magnetic order, or give one to a crystal that really has none."], "caution": "The crystal's structure or ground state is in some doubt; see the notes after the results.", "values": {"sites": {"Gd": {"isomer_shift_mm_per_s": 0.49, "quadrupole_coupling_mm_per_s": -6.48, "Vzz_1e21_V_per_m2": -14.7, "asymmetry": 0.45, "Vzz_axis": "at right angles to c"}}}, "structure": {"cell": {"a": 9.666, "c": 11.167}, "sites": [["Gd", "18f", 0.0404, 0.2665, 0.2062], ["In", "3a", 0, 0, 0], ["In", "3b", 0, 0, 0.5], ["O", "18f", 0.0281, 0.1864, 0.8771], ["O", "18f", 0.0276, 0.2117, 0.4033]], "relaxed_in": "r²SCAN", "starting_structure": "a calculated one from the Materials Project"}, "ground_state": {"method": "r²SCAN", "program": "dft", "energy_above_hull_meV_per_atom": 8, "magnetic_order": "antiferromagnetic"}, "notes_on_the_results": {"notes": ["No hyperfine field is given, since in our tests at Eu and Gd its contact part was 3 to 8 times the whole measured field.", "The remaining notes are on the crystal's structure and ground state.", "Learned potentials relaxed some other structures of this formula and put them higher, and DFT didn't calculate them, so one may still be lower."]}, "run_times": {"this_property": ["r²SCAN single point with electric field gradients (20 atoms, 128 k-points, spin-polarised): 52 s on 16 vCPUs (AMD EPYC)."]}}